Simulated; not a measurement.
{"formula": "ZnV3O(PO4)3", "space_group": "P2_1", "property": "effective masses", "method": {"name": "r²SCAN+U without spin–orbit coupling or phonons, as the bare bands' conductivity masses, averaged over each edge's carriers at 300 K", "program": "The DFT code and BoltzTraP2 26.3.1"}, "notes": ["A carrier's mass is the harmonic mean over directions.", "The distance to the next band is the least at one k-point, among the states within 0.1 eV of the edge.", "A density-of-states mass is that of one band with both spins which would hold as many carriers.", "The moments are held in their order, which a real crystal may have lost at 300 K. Another order, even of nearly the same energy, can halve or double a heavy mass.", "Values are capped at 50 mₑ. A heavier mass is only rough, and the interpolation's noise can make it far too light.", "These masses can depend strongly on the U, and with the same U two codes differed by a quarter in one of our tests. Real carriers in such a crystal may hop as small polarons, which are left out.", "Coordinates of k are in the reciprocal axes of the conventional cell.", "The remaining notes are on the crystal's structure and ground state.", "In our tests on oxides, the gap in r²SCAN with a U missed measured ones by 0.5 eV on average, and was about as often too wide as too narrow.", "r²SCAN+U can choose the wrong magnetic order, or give one to a crystal that really has none.", "With a U, an order of the d orbitals can distort a crystal far more than it really does."], "caution": "Some of these results are doubtful; see the notes after them.", "values": {"electron_mass_mₑ": 7.5, "electron_masses_by_direction_mₑ": {"along b": 2.5, "along a": "over 50", "normal to the ab plane": "over 50"}, "electron_density_of_states_mass_mₑ": 5.9, "effective_density_of_conduction_states_at_300_K_per_cm3": 3.6e+20, "conduction_bottom_at": "zone-boundary point k = (0.5, 0, 0)", "distance_to_the_next_conduction_band_of_its_spin_eV": 0.32, "distance_to_the_conduction_bottom_of_the_other_spin_eV": 1.22, "hole_mass_mₑ": 14, "hole_masses_by_direction_mₑ": {"along b": 5.0, "at 2° from c": "over 50", "at 2° from the normal to the bc plane": "over 50"}, "hole_density_of_states_mass_mₑ": 7.6, "effective_density_of_valence_states_at_300_K_per_cm3": 5.3e+20, "valence_top_at": "zone-boundary point k = (0.5, 0, −0.5)", "distance_to_the_next_valence_band_of_its_spin_eV": 0.01, "distance_to_the_valence_top_of_the_other_spin_eV": 1.9}, "structure": {"cell": {"a": 7.328, "b": 6.245, "c": 10.702, "beta": 100.54}, "sites": [["Zn", "2a", 0.1127, 0, 0.1366], ["V", "2a", 0.1361, 0.0035, 0.7988], ["V", "2a", 0.2722, 0.5051, 0.4485], ["V", "2a", 0.4994, 0.2559, 0.0004], ["P", "2a", 0.1946, 0.5052, 0.1253], ["P", "2a", 0.2233, 0.5042, 0.7697], ["P", "2a", 0.2756, 0.0045, 0.5202], ["O", "2a", 0.0041, 0.0005, 0.9562], ["O", "2a", 0.0954, 0.6903, 0.7972], ["O", "2a", 0.0972, 0.3173, 0.7982], ["O", "2a", 0.1536, 0.508, 0.2595], ["O", "2a", 0.1576, 0.0048, 0.624], ["O", "2a", 0.2269, 0.2021, 0.4357], ["O", "2a", 0.2266, 0.8081, 0.4349], ["O", "2a", 0.2764, 0.5046, 0.6416], ["O", "2a", 0.2893, 0.7181, 0.1004], ["O", "2a", 0.2931, 0.2944, 0.1027], ["O", "2a", 0.373, 0.0087, 0.9107], ["O", "2a", 0.3976, 0.5054, 0.8772], ["O", "2a", 0.4828, 0.0047, 0.5825]], "relaxed_in": "r²SCAN+U (U = 1 eV on V)", "starting_structure": "a calculated one from the Materials Project"}, "ground_state": {"method": "r²SCAN+U", "program": "dft", "energy_above_hull_meV_per_atom": 68, "magnetic_order": "ferromagnetic", "kind_of_order_is_decided_in_this_method": false}, "notes_on_the_results": {"notes": ["The conduction band comes within 0.02 eV of its bottom at the zone-boundary point k = (0.5, 0, −0.5) too.", "Electrons, whose edge lies at the zone-boundary point k = (0.5, 0, 0): 2.54 mₑ along b, 150 along a and over 11000 normal to the ab plane, with a harmonic mean of 7.50. Their band comes within 0.02 eV of that edge at the zone-boundary point k = (0.5, 0, −0.5), where the gap counts as direct. Their density-of-states mass, that of one band with both spins which would hold as many carriers as all their valleys do, is 5.86 mₑ. At the edge's own wavevector, the next band of its spin lies 0.51 eV higher. Among the states within 0.1 eV of the edge, that vertical distance falls to about 0.32 eV. The other spin's edge lies about 1.22 eV higher.", "Holes, whose edge lies at the zone-boundary point k = (0.5, 0, −0.5): 5.04 mₑ along b, 110 at 2° from c and 370 at 2° from the normal to the bc plane, with a harmonic mean of 14.3. Their density-of-states mass, that of one band with both spins which would hold as many carriers as all their valleys do, is 7.60 mₑ. At the edge's own wavevector, the next band of its spin lies 0.08 eV lower. Among the states within 0.1 eV of the edge, that vertical distance falls to about 0.01 eV. The other spin's edge lies about 1.90 eV lower.", "HSE06 puts the valence top at zone-boundary point k = (0.5, 0, 0), so the holes' masses may differ from these.", "The gap of these bands, 0.85 eV, is well under HSE06's, 2.32, but HSE06 can overstate the gaps of such compounds, so either may be the nearer.", "The remaining notes are on the crystal's structure and ground state.", "The crystal's relaxation began in space group P2_1/m with 40 atoms in the primitive cell, and didn't keep that symmetry.", "The magnetic order is undecided, since the lowest states are too close to rank with confidence.", "The gap depends on the order: in r²SCAN+U and on the same k-points, another state, with opposed spins and no net moment, has a gap that is 0.05 eV wider."], "on_the_method": {"known_error": "We have no test on magnets or on bands as narrow as its electrons' and holes', whose masses depend strongly on the functional and the U, and whose real carriers often hop as small polarons."}}, "run_times": {"this_property": ["r²SCAN+U single point with band energies, 6 runs (40 atoms, 80 k-points, spin-polarised): from 74 s (bands at 2 k-points) to 8.1 min (bands at 320 k-points) on 16 vCPUs (AMD EPYC), summing to 25 min.", "BoltzTraP2, band interpolation and Boltzmann transport (40 atoms, 9 bands, 318 irreducible k-points): 4 s on 4 vCPUs (AMD EPYC).", "Together these used 6.6 vCPU-hours."]}}